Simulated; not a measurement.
{"film": "amorphous InGaZnO₄ of low density (4.75 g/cm³)", "defect": "one added H", "method": "Plane-wave PAW DFT in VASP 6.6.1, with the potentials In_d, Ga_d_GW, Zn, O and H, at 450 eV, in a periodic amorphous cell of about 72 metal atoms, made self-consistent at the one k-point (¼, ¼, ¼). Each run begins with a rough one in PBEsol, which in a charged cell gives a BRMIX warning, as it starts from neutral atoms. Every run is a single point at a structure that r²SCAN relaxed in our DFT code, in a cell that a learned potential had quenched. A defect's structure is a minimum from a search about one site. It needn't be the lowest there, nor its charge the stable one. The cell has one defect for about 100 O, and a uniform background cancels any charge. Its O are matched to the perfect film's by the least movement, which also names any vacant site, and a distance from the defect is from the nearest of that site and its H. r²SCAN and LAK are meta-GGAs, and HSE06 is a screened hybrid. A shift is a core electron's binding energy, as XPS sees it, less its element's mean in the perfect cell. An initial-state shift has no hole, and is that of the depth of r²SCAN's 1s level, for the metals too. A shift with the hole comes from the cost in total energy of taking an electron from one atom's O 1s, In 3d, Ga 2p or Zn 2p shell and out of the cell, while the valence electrons relax, without spin, and the atoms and the other core electrons are held. That cost less the 1s level's depth is set against its mean over eight O, or two atoms of that metal, drawn at random from the perfect cell, and the difference is added to the initial-state shift. A defect's cell is aligned with the perfect one on the levels of the half of the atoms that lie furthest from the defect. The atoms described are any hydroxyl's O, the nearest metal to any H on metal and, where electrons are trapped, the nearby metal or pair of metals whose spheres gain most s electrons in r²SCAN. Beside an H, those must also match the metals that hold the electrons in our DFT code. If that leaves no O or no metal, the most changed one is added, which is that within 4 Å whose 1s level the defect moves most, up or down. In, Ga and Zn count as bonded to O within 2.65, 2.35 and 2.5 Å, and to H within 2.45, 2.2 and 2.25, and H to O within 1.3.", "film's_making": "The film is modelled by 8 cubic, periodic and stoichiometric cells of 168 atoms, with no surface and no hydrogen of their own. A learned potential cooled each from a melt, at 10 K/ps from 1,900 to 700 K, in a swollen box that it then released, which left it less dense, with wider voids. r²SCAN relaxed the cells to zero pressure, though a cube keeps a shear stress of about 1 GPa, and aged them: it put a vacancy (neutral, and +2) or a proton at each O, or a hydride beside each metal atom, relaxed, undid that and relaxed again, and kept any form that was over 0.04 eV lower with no O–O or metal–metal bond. A wider search can still find lower ones. A sputtered or ALD film isn't made so, and its structure may differ.", "known_errors": "An initial-state shift can have the wrong sign beside a defect: in our first 450 or so defects, r²SCAN's hole added 0.4 to 1.0 eV at a hydroxyl, and took 0.3 to 1.0 eV from a metal with trapped electrons, 0.2 ± 0.1 from a hydride's metal and 0.1 ± 0.2 from an O beside a vacancy. Beside a charged defect that was alone, with no free carriers, the shifts would be roughly 0.2 eV higher for each positive charge and lower for each negative one, which can be 100% of them, and that isn't added. The few drawn atoms leave the zero of the shifts with a hole unsure by about 0.04 eV, or 8% of a shift of 0.5 eV. In five defects' cells, a cutoff of 600 eV or four k-points moved r²SCAN's shifts by at most 0.01 eV, or 2% of their mean size. Between gases, such shifts were within about 5% of those of PySCF with all electrons, though each metal had only two or three gases. No larger cell was tried, and no second code has repeated a film.", "lab_check": "Against hydroxyls' measured O 1s shifts in eight crystalline hydroxides and oxyhydroxides, r²SCAN's were 14% (0.16 eV) off on average, mostly too small, which passes our bar of 25%. LAK's and HSE06's were 12% off. In amorphous InGaZnO₄, ZnGa₂O₄ and ZnAl₂O₄, seven separations of O 1s from a metal's line, less the same in that metal's own oxide, were 92% (0.23 eV) off in r²SCAN, which misses that bar, though the sources themselves scatter by 0.1 to 0.3 eV. The shifts of metal–metal bonds in GaSe and InSe had the right sign and were 33% too small, but are too few for a test. No shift at a vacancy or a hydride was checked.", "series": "XPS shifts: added H atoms in amorphous InGaZnO₄ of low density (4.75 g/cm³)", "cell": {"name": "cell 6, site 152", "atoms_with_no_defect": "In24 Ga24 Zn24 O96", "side_Å": 13.84, "film's_density_g/cm³": 4.75}, "charge": "+1", "hydrogen_is": "a hydroxyl", "atoms_within_4_Å_of_the_defect_or_described_below,_by_their_numbers_in_this_cell,_xyz_in_Å": "H 168: 0.00 0.00 0.00; O 158: 0.08 0.59 0.77; O 105: -0.46 -1.81 -0.41; Ga 33: -1.16 0.25 2.17; Ga 43: -0.06 -2.38 1.22; In 13: -0.27 2.74 0.70; O 152: -0.66 -1.40 2.76; O 89: -2.86 0.06 1.54; Ga 31: -1.60 -2.20 -1.81; O 149: 3.09 1.32 -0.58; O 112: 1.10 3.13 -0.85; O 156: -1.07 1.99 2.66; O 101: -2.23 2.78 0.03; O 99: -0.71 -1.39 -3.28; O 139: 2.48 -0.97 -2.61; O 137: 1.59 -2.94 1.87; O 145: -3.25 -1.45 -1.64; Ga 25: -3.46 1.69 0.87", "about_this_form": ["The film doesn't go back once this defect is undone, so its changes include a lasting rearrangement."], "atoms": [{"line": "O 1s of atom 158", "is": "a hydroxyl's O", "neighbours_(and_how_many_O_each_metal_has)": "Ga at 1.89 Å (4 O), In at 2.17 Å (5 O); H at 0.977 Å", "from_the_defect_Å": 0.98, "in_the_perfect_film": "Ga at 1.84 Å (4 O), Ga at 1.96 Å (4 O), In at 2.08 Å (4 O)", "moved_from_there_Å": 0.5, "initial-state_shift_in_r²SCAN_eV": 0.54, "of_which_the_change_from_the_perfect_film_eV": -0.11, "shift_with_the_hole_eV": {"r²SCAN": 1.42, "LAK": 1.54, "HSE06": 1.46}}, {"line": "Ga 2p of atom 31", "is": "the most changed metal within 4 Å", "neighbours": "O at 1.82, 1.82, 1.85 and 1.90 Å; nearest metal Zn at 3.25 Å", "from_the_defect_Å": 3.27, "in_the_perfect_film": "O at 1.81, 1.82, 1.86 and 1.90 Å; nearest metal Zn at 3.22 Å", "moved_from_there_Å": 0.11, "initial-state_shift_in_r²SCAN_eV": -0.38, "of_which_the_change_from_the_perfect_film_eV": -0.21, "shift_with_the_hole_eV": {"r²SCAN": -0.32, "LAK": -0.34, "HSE06": -0.3}}], "other_atoms_within_4_Å": {"columns": "the atom (and its neighbours), its distance from the defect in Å, its initial-state shift in r²SCAN, and the change in that from the perfect film, in eV", "rows": ["O 105 (Ga2, was Ga2Zn) 1.91 -0.11 -0.34", "Ga 33 (4 O) 2.47 0.30 0.07", "Ga 43 (4 O) 2.68 0.54 -0.07", "In 13 (5 O, was 4 O) 2.84 0.16 -0.20", "O 152 (InGa2) 3.17 1.02 0.53", "O 89 (InGa2) 3.25 0.22 -0.20", "O 149 (GaZn2) 3.41 -0.12 -0.19", "O 112 (InGa2) 3.42 0.20 -0.25", "O 156 (In2Ga, was InGaZn) 3.49 -0.04 -0.04", "O 101 (In2Ga) 3.56 -0.20 -0.35", "O 99 (Ga3) 3.64 0.33 -0.16", "O 139 (InGaZn) 3.73 0.33 -0.13", "O 137 (In2GaZn, was InGaZn) 3.83 0.69 0.27", "O 145 (InGaZn) 3.92 -0.34 -0.23", "Ga 25 (4 O) 3.94 -0.20 -0.09"]}, "initial-state_shifts_in_r²SCAN_of_the_cell's_95_O_other_than_a_hydroxyl's": {"mean_change_from_the_perfect_film_of_the_11_within_4_Å_eV": -0.1, "greatest_eV": {"here": 1.26, "at_the_same_sites_in_the_perfect_film": 1.05}, "number_over_+0.8_eV": {"here": 3, "at_the_same_sites_in_the_perfect_film": 2}}, "rough_addition_to_the_shifts_beside_the_defect_if_it_were_alone,_with_no_background_or_free_carriers,_as_a_point_charge_in_the_film's_calculated_static_permittivity_eV": 0.3, "mean_seconds_for_one_hole_on_16_vCPUs,_with_the_last_two_starting_from_r²SCAN's_orbitals": {"the start in PBEsol": 331, "r²SCAN": 784, "LAK": 648, "HSE06": 3394}, "run_times": ["r²SCAN ground state, with core levels and field gradients, in VASP, 2 runs (168 to 169 atoms): 1,084 to 1,453 s each on 16 vCPUs (AMD EPYC, Intel Xeon).", "single points with a core hole in r²SCAN, then LAK, then HSE06, in VASP, 2 runs (169 atoms): 4,936 to 5,383 s each on 16 vCPUs (AMD EPYC, Intel Xeon).", "LAK ground state, with core levels and field gradients, in VASP (169 atoms): 886 s on 16 vCPUs (Intel Xeon).", "HSE06 ground state, with core levels and field gradients, in VASP (169 atoms): 2,811 s on 16 vCPUs (AMD EPYC)."]}